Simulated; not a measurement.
{"formula": "LuTa3O9", "space_group": "Pnma", "property": "spin–orbit splittings at the band edges", "method": {"name": "r²SCAN with spin–orbit coupling", "program": "dft", "known_error": "In our tests on 11 semiconductors with no atom heavier than tellurium, r²SCAN's split-off energies were typically 5% under the measured ones (in Carrier and Wei, arXiv:cond-mat/0403409), while its gaps are usually too narrow, and its spin splittings have had only one test against measurement (Sakano et al., arXiv:1205.3005)."}, "notes": ["The bands, and so the gap, were made self-consistent with spin–orbit coupling, with no atom moved.", "The crystal has an inversion, which with time reversal keeps every level twofold, so no band's spins are split.", "r²SCAN puts lutetium's filled 4f level too high, so it may form the valence top here or mix into it, where a real crystal's doesn't.", "The remaining notes are on the crystal's structure and ground state.", "In a wide-gap oxide of Ti, V, Nb, Ta, Mo or W, the gap in r²SCAN is typically 0 to 15% below the measured edge of absorption, by our tests."], "caution": "The crystal's structure or ground state is in some doubt; see the notes after the results.", "structure": {"cell": {"a": 6.365, "b": 7.535, "c": 12.423}, "sites": [["Lu", "4c", 0.0594, 0.25, 0.4651], ["Ta", "4a", 0, 0, 0], ["Ta", "8d", 0.1948, 0.0027, 0.7116], ["O", "4c", 0.1469, 0.25, 0.663], ["O", "4c", 0.3023, 0.25, 0.1903], ["O", "4c", 0.4226, 0.25, 0.4702], ["O", "8d", 0.0075, 0.0505, 0.8423], ["O", "8d", 0.1136, 0.0426, 0.3315], ["O", "8d", 0.2016, 0.534, 0.5344]], "relaxed_in": "r²SCAN", "starting_structure": "a calculated one from the Materials Project"}, "values": {"r²SCAN_gap_without_the_coupling_eV": 3.23, "r²SCAN_gap_with_the_coupling_eV": 3.2, "valence_top_at": "Γ", "conduction_bottom_at": "Γ", "valence_spin_splitting_meV": 0, "valence_spin_splitting_coefficient_α_eV_Å": 0, "conduction_spin_splitting_meV": 0, "conduction_spin_splitting_coefficient_α_eV_Å": 0}, "ground_state": {"method": "r²SCAN", "program": "dft", "energy_above_hull_meV_per_atom": 21, "magnetic_order": "none"}, "notes_on_the_results": {"notes": ["Without the coupling, neither edge is a threefold level that lies clear of the other bands, so no split-off energy is given.", "The remaining notes are on the crystal's structure and ground state.", "Another structure of this formula, one from the Materials Project in space group P2_1/m, lies 16 meV per atom below the crystal."]}, "run_times": {"this_property": ["r²SCAN+SOC single point with band energies (52 atoms, 18 k-points, with a search for the band edges over many further k-points): 73 s on 16 vCPUs (AMD EPYC)."]}}